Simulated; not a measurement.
{"series": "Guests in place of Ti at the coincidence interface of C54 TiSi2(001) with hcp Co(0001)", "what_changes": "the guest", "about": "These values are gathered from the members' own records, and the series may have further members that aren't given here. A pair of members is compared in the methods that have both. The methods disagree on it if two put it in opposite orders, each by more than any stated margin, and it's otherwise too close to tell if one is within that margin. Signs are counted likewise. A percentage is null where the mean size is within the margin. Agreement between methods doesn't show that they're right.", "quantities": [{"quantity": "segregation energy, in eV: the guest's lowest form at the interface less its lowest in the bulk, so negative where it's bound", "methods_and_checks": ["A guest is kept to its named sort of site, in the bulk too, though it may prefer another. In our tests on 6 cases at interfaces, twice the area moved the lowest segregation energy by 0.04 eV on average (8% of the mean size, and at most 0.11 eV), and the change in the work of separation by 0.07 eV on average (8% of the mean size, and at most 0.18 eV). Harder searches on other potentials found a form over 0.05 eV lower, in the bulk or at the interface, in none of 20 random cases, and on the faces in 4 of 20. None of those tests had a compound wire or SiO2. Too few measurements could be compared to pass or fail our segregation energies at interfaces. Against the only one, a loosely measured enthalpy at Al's interface with Al₂O₃, r²SCAN bound the guest too weakly, by 57% of the measured size."], "members": [{"member": "Al in place of Ti"}, {"member": "Si in place of Ti"}, {"member": "P in place of Ti"}, {"member": "S in place of Ti"}, {"member": "Cl in place of Ti"}, {"member": "Mn in place of Ti"}, {"member": "Co in place of Ti"}, {"member": "Ni in place of Ti"}]}, {"quantity": "change in the ideal work of separation, in eV for each guest, when the interface is parted into two free faces, with the guest on the face of the wire", "methods_and_checks": ["A guest is kept to its named sort of site, in the bulk too, though it may prefer another. In our tests on 6 cases at interfaces, twice the area moved the lowest segregation energy by 0.04 eV on average (8% of the mean size, and at most 0.11 eV), and the change in the work of separation by 0.07 eV on average (8% of the mean size, and at most 0.18 eV). Harder searches on other potentials found a form over 0.05 eV lower, in the bulk or at the interface, in none of 20 random cases, and on the faces in 4 of 20. None of those tests had a compound wire or SiO2. This sort missed its lab check, of the sign of a guest's effect on adhesion. With the guest in the lowest form that counted on either face, r²SCAN (in some cases r²SCAN+rVV10) had the right sign in 12 of 13 cases where it lowers a measured adhesion, and in 6 of 11 where it raises one (3 of 11 before we found values on oxides' faces unsound, and stopped counting them). With the guest kept on the wire's face those were 9 of 13 and 9 of 11. Most of the measurements are loose, and a bare face can be far more reactive than a real one."]}, {"quantity": "change in the ideal work of separation, in eV for each guest, when the interface is parted into two free faces, with the guest on the face of the other material", "methods_and_checks": ["A guest is kept to its named sort of site, in the bulk too, though it may prefer another. In our tests on 6 cases at interfaces, twice the area moved the lowest segregation energy by 0.04 eV on average (8% of the mean size, and at most 0.11 eV), and the change in the work of separation by 0.07 eV on average (8% of the mean size, and at most 0.18 eV). Harder searches on other potentials found a form over 0.05 eV lower, in the bulk or at the interface, in none of 20 random cases, and on the faces in 4 of 20. None of those tests had a compound wire or SiO2. This sort missed its lab check, of the sign of a guest's effect on adhesion. With the guest in the lowest form that counted on either face, r²SCAN (in some cases r²SCAN+rVV10) had the right sign in 12 of 13 cases where it lowers a measured adhesion, and in 6 of 11 where it raises one (3 of 11 before we found values on oxides' faces unsound, and stopped counting them). With the guest kept on the wire's face those were 9 of 13 and 9 of 11. Most of the measurements are loose, and a bare face can be far more reactive than a real one."], "members": [{"member": "Al in place of Ti"}, {"member": "Si in place of Ti"}, {"member": "Co in place of Ti"}, {"member": "Ni in place of Ti"}]}]}